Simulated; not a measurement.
{"material": "PdSi on InGaAs₂(001)", "family": "semiconductors under one contact", "design": {"semiconductor": "InGaAs2", "face": "(001)", "contact": "PdSi"}, "name": "PdSi on InGaAs₂(001)", "semiconductor": "InGaAs2", "semiconductor_face": "(001)", "contact": "PdSi", "contact_structure": "MnP type", "contact_space_group": "Pnma", "spin": "none, so any magnetic order is left out", "terminating_element": null, "segregated_element": null, "method": "Periodic cells of alternating semiconductor and contact, each with two interfaces and its own orientation of the contact, which takes the strain. The learned potential PET-MAD chose each cell's endings and arrangement. Our DFT code then relaxed all but the semiconductor's middle in r²SCAN (PAW, 480 eV). A barrier joins r²SCAN's Fermi level to the bulk's HSE06 band edges through the electrostatic potential in that middle, with spin–orbit coupling in the valence edge. It and the interface energy are means of the cell's two interfaces. The interface energy is against the bulk semiconductor and the strained contact, whose strain energy is the learned potential's, at the chemical potentials given, which are in the middle of any range that is left free, and against the pure element for any added atoms. That with no reservoir has each cell at the potentials that favour it least, of those that the two crystals allow with the difference between the two mixed elements held as given. A relaxation has settled once its forces are under 0.12 eV/Å and the next step promises under 0.03 eV, or once they are under 0.35 eV/Å and two steps have gained under 0.03 eV.", "check_against_measurements": {"summary": "The calculated electron barriers were compared with 84 published values, for cleanly laid metals and a few silicides on 16 semiconductors, and their difference between two semiconductors under one contact was 0.42 eV off (root mean square), or 0.38 eV without two partly finished cases. Diamond, SiC, GaN and ZnO were then set aside, as their barriers had been 0.6 to 1.2 eV off in separate checks of changing the contact, and on the other eleven it was 0.30 eV off, against 0.58 eV for predicting none, with barriers that were 0.16 eV too low on average, and nearly 0.4 eV on ZnS, ZnTe and CdTe. The difference between two contacts on one III–V crystal was worse than predicting none, and so was that between two nitrides or other such compounds on Si or Ge. On Ge, counting a later comparison, six of the seven contacts that were calculated under 0.35 eV measure 0.49 to 0.60. The ordered alloys, InAs, GaSb, AlSb, AlP, BP, BAs, BeTe, CdSe, the polar faces of CdS, compound contacts on any of these but Si and Ge, hole barriers, interface energies and the effect of changing the face are unchecked.", "properties": {"electron barrier": {"bar": "missed, with an error in a change of 0.42 eV, against a bar of 0.40 and 1.50 for predicting no change, once two partly finished cases are counted", "least_change_taken_as_resolved": "0.45 eV"}}, "failed": {"a barrier's change between two contacts on one III–V crystal": "an error in a change of 0.22 eV, against a bar of 0.40 and 0.17 for predicting no change", "a barrier's change between two nitrides or other such compounds on Si or Ge": "an error in a change of 0.36 eV, against a bar of 0.40 and 0.26 for predicting no change"}}, "notes": ["arsenic's chemical potential is against its layers as r²SCAN relaxed them, which lie much further apart than in grey arsenic", "every interface is clean and at 0 K; the search lets the outer 3 to 4 Å of each crystal mix, which for a reactive metal can take up most or all of the contact, as that may be only 11 Å thick", "the search is short and can miss the lowest arrangement, and the barriers have no image lowering or band bending", "the k-mesh is shifted to leave out the zone's centre, so states at a band's very edge aren't sampled; a negative barrier means that the Fermi level lies in the band, and its size is rough", "VASP supplied the band edges' small steps from the k-mesh to the true extrema, and the spin–orbit shift", "the two mixed elements' chemical potentials differ as the energies of formation of InAs and GaAs do, or as nearly as the contact allows", "InGaAs₂ is an ordered crystal, which stands for the alloy with equal parts"], "caution": "Some of these results are doubtful; see the notes after them.", "electron_barrier_eV": 0.02, "hole_barrier_eV": 0.5, "hse06_band_gap_eV": 0.52, "interface_energy_J_per_m2": 0.77, "interface_energy_with_no_reservoir_J_per_m2": 1.27, "values_are": "means over the cells", "cells_without_a_result": 0, "barrier_standard_error_eV": 0.07, "barrier_standard_error_is": "from the 0.14 eV by which such a contact's cells usually scatter", "chemical_potentials_against_the_elements_eV": {"In": -0.36, "Ga": -0.49, "As": -0.36, "Pd": -0.51, "Si": -0.51}, "cells": [{"contact_face": "(100)", "contact_strains_percent": [0.6, -2.7], "area_angstrom2": 103.5, "formula": "As55Ga25In30Pd62Si50", "electron_barrier_eV": 0.06, "hole_barrier_eV": 0.46, "interface_energy_J_per_m2": 0.68, "rough_electron_barriers_at_the_semiconductors_upper_and_lower_faces_from_the_field_in_its_middle_eV": [0.13, -0.02], "k_mesh": [4, 2, 1], "largest_force_eV_per_angstrom": 0.053, "relaxation_settled": true, "thickest_mixed_layer_angstrom": 0.4, "contact_atoms": 112, "contact_atoms_over_3.6_angstrom_from_the_semiconductors": 79, "structure_from_the_learned_potential": {"lattice_angstrom": [[4.154, 8.308, 0.0], [-8.308, 8.308, 0.0], [-3.93, -2.079, 43.294]], "species": ["Pd", "Pd", "Pd", "Pd", "Pd", "Pd", "Pd", "Pd", "Pd", "Pd", "Si", "Si", "Si", "Si", "Si", "Si", "Si", "Si", "Si", "Si", "Pd", "Pd", "Pd", "Pd", "Pd", "Pd", "Pd", "Pd", "Pd", "Pd", "As", "Ga", "Pd", "As", "As", "As", "As", "As", "In", "In", "In", "In", "In", "In", "As", "As", "As", "As", "As", "As", "Ga", "Ga", "Ga", "Ga", "Ga", "Ga", "As", "As", "As", "As", "As", "As", "In", "In", "In", "In", "In", "In", "As", "As", "As", "As", "As", "As", "Ga", "Ga", "Ga", "Ga", "Ga", "Ga", "As", "As", "As", "As", "As", "As", "In", "In", "In", "In", "In", "In", "As", "As", "As", "As", "As", "As", "Ga", "Ga", "Ga", "Ga", "Ga", "Ga", "As", "As", "As", "As", "As", "As", "In", "In", "In", "In", "In", "In", "As", "As", "As", "As", "As", "As", "Ga", "Ga", "Ga", "Ga", "Ga", "Ga", "As", "As", "As", "As", "As", "As", "In", "In", "In", "In", "In", "In", "Pd", "As", "Pd", "Pd", "Pd", "Pd", "Pd", "Pd", "Pd", "Pd", "Pd", "Pd", "Si", "Si", "Si", "Si", "Si", "Si", "Si", "Si", "Si", "Si", "Pd", "Pd", "Pd", "Pd", "Pd", "Pd", "Pd", "Pd", "Pd", "Pd", "Si", "Si", "Si", "Si", "Si", "Si", "Si", "Si", "Si", "Si", "Pd", "Pd", "Pd", "Pd", "Pd", "Pd", "Pd", "Pd", "Pd", "Pd", "Si", "Si", "Si", "Si", "Si", "Si", "Si", "Si", "Si", "Si", "Pd", "Pd", "Pd", "Pd", "Pd", "Pd", "Pd", "Pd", "Pd", "Pd", "Si", "Si", "Si", "Si", "Si", "Si", "Si", "Si", "Si", "Si"], "cartesian_positions_angstrom": [[-0.607, 3.666, -16.589], [-1.419, 6.99, -16.592], [-2.232, 10.306, -16.549], [0.399, 9.228, -16.519], [-6.262, 10.9, -16.506], [-8.049, 8.57, -16.477], [-3.077, 13.641, -16.482], [1.227, 5.947, -16.492], [-0.46, 12.578, -16.456], [-5.411, 7.584, -16.453], [-2.445, 4.933, -15.499], [-1.525, 1.59, -15.478], [-3.218, 8.293, -15.451], [-4.048, 11.592, -15.418], [-4.847, 14.893, -15.347], [0.885, 4.124, -14.731], [-0.743, 10.742, -14.649], [-6.539, 9.053, -14.601], [0.003, 7.482, -14.626], [-5.748, 5.787, -14.531], [-2.183, 6.716, -13.949], [-1.286, 3.456, -13.928], [-2.94, 10.139, -13.836], [1.025, 9.496, -13.783], [-5.718, 11.099, -13.77], [-3.796, 13.342, -13.728], [3.75, 8.479, -13.709], [1.781, 6.16, -13.724], [-4.011, 4.412, -13.632], [-4.773, 7.822, -13.634], [-1.965, 12.395, -12.199], [0.037, 4.938, -12.235], [-0.228, 7.534, -12.201], [-6.738, 8.238, -12.047], [-2.706, 8.261, -11.976], [2.121, 8.308, -11.788], [-5.862, 12.63, -11.74], [-2.296, 4.115, -11.734], [-2.104, 14.42, -10.447], [-6.236, 10.293, -10.409], [-2.088, 10.392, -10.402], [-2.064, 6.328, -10.217], [2.079, 10.362, -10.115], [2.186, 6.336, -10.012], [-4.166, 10.38, -8.755], [-4.213, 6.234, -8.725], [0.075, 2.096, -8.658], [-0.077, 10.366, -8.668], [-0.002, 6.247, -8.59], [-3.994, 14.549, -8.58], [-0.033, 12.473, -7.323], [-4.155, 8.318, -7.349], [-4.151, 12.428, -7.303], [0.062, 0.032, -7.26], [-0.001, 4.143, -7.253], [-0.016, 8.328, -7.243], [-2.083, 12.453, -5.925], [-6.184, 8.318, -5.913], [2.089, 4.153, -5.922], [2.1, 8.315, -5.93], [-2.104, 4.15, -5.937], [-2.103, 8.306, -5.925], [-2.077, 10.385, -4.323], [-2.077, 14.54, -4.323], [-6.231, 10.385, -4.323], [2.077, 6.231, -4.323], [2.077, 10.385, -4.323], [-2.077, 6.231, -4.323], [0.0, 10.385, -2.726], [-4.154, 6.231, -2.726], [-4.154, 10.385, -2.726], [-4.154, 14.54, -2.726], [0.0, 2.077, -2.726], [0.0, 6.231, -2.726], [0.0, 12.462, -1.363], [-4.154, 8.308, -1.363], [-4.154, 12.462, -1.363], [0.0, 0.0, -1.363], [0.0, 4.154, -1.363], [0.0, 8.308, -1.363], [-2.077, 12.462, 0.0], [-6.231, 8.308, 0.0], [2.077, 4.154, 0.0], [2.077, 8.308, 0.0], [-2.077, 4.154, 0.0], [-2.077, 8.308, 0.0], [-2.077, 10.385, 1.597], [-2.077, 14.54, 1.597], [-6.231, 10.385, 1.597], [2.077, 6.231, 1.597], [2.077, 10.385, 1.597], [-2.077, 6.231, 1.597], [0.0, 10.385, 3.195], [-4.154, 6.231, 3.195], [-4.154, 10.385, 3.195], [-4.154, 14.54, 3.195], [0.0, 2.077, 3.195], [0.0, 6.231, 3.195], [0.0, 12.462, 4.557], [-4.154, 8.308, 4.557], [-4.154, 12.462, 4.557], [0.0, 0.0, 4.557], [0.0, 4.154, 4.557], [0.0, 8.308, 4.557], [-2.075, 12.479, 5.911], [-6.226, 8.312, 5.931], [2.076, 4.15, 5.932], [2.068, 8.29, 5.932], [-2.078, 4.131, 5.917], [-2.073, 8.303, 5.929], [-2.06, 10.408, 7.494], [-2.08, 6.204, 7.503], [2.05, 10.367, 7.526], [-6.23, 6.235, 7.528], [-6.215, 10.387, 7.54], [2.042, 6.218, 7.548], [-0.016, 2.038, 9.112], [-4.105, 10.415, 9.11], [-4.16, 14.556, 9.122], [-4.143, 6.203, 9.121], [-0.045, 6.19, 9.149], [-0.022, 10.416, 9.146], [-4.087, 8.31, 10.416], [-0.063, 8.31, 10.459], [-4.1, 12.503, 10.475], [-0.045, 4.073, 10.492], [4.128, 8.298, 10.51], [-4.092, 4.17, 10.563], [-6.133, 8.334, 11.766], [-6.223, 12.368, 11.786], [1.985, 8.277, 11.816], [-2.098, 8.212, 11.915], [-2.063, 12.466, 11.944], [-2.057, 4.1, 12.015], [1.68, 6.109, 13.322], [-5.816, 10.345, 13.432], [-5.508, 6.428, 13.452], [1.501, 10.26, 13.513], [-2.26, 10.261, 13.578], [-1.838, 6.18, 13.695], [-3.45, 12.744, 14.058], [-4.237, 15.788, 14.432], [-0.384, 9.885, 15.533], [0.261, 6.534, 15.542], [-6.269, 8.283, 15.582], [-3.634, 7.143, 15.578], [1.196, 3.171, 15.62], [-1.222, 13.126, 15.619], [-4.342, 10.522, 15.644], [-2.64, 3.798, 15.693], [-5.333, 13.838, 15.718], [2.271, 8.829, 15.729], [-3.063, 14.449, 16.364], [-1.46, 7.92, 16.363], [-2.181, 11.139, 16.432], [0.254, 1.21, 16.506], [-0.515, 4.523, 16.516], [-3.748, 5.353, 17.237], [-4.625, 8.701, 17.256], [-5.487, 11.996, 17.284], [1.927, 7.004, 17.306], [1.189, 10.338, 17.329], [-1.035, 9.671, 18.331], [-0.23, 6.351, 18.343], [-6.844, 7.998, 18.347], [-2.853, 7.404, 18.342], [-1.857, 13.002, 18.352], [-3.671, 10.725, 18.366], [0.619, 3.016, 18.398], [-4.513, 14.056, 18.393], [-2.001, 4.08, 18.43], [2.974, 9.026, 18.444], [0.745, 8.374, 19.336], [-0.07, 11.707, 19.312], [-5.046, 6.718, 19.297], [-5.88, 10.024, 19.303], [1.582, 5.055, 19.32], [-1.742, 5.893, 20.183], [-2.564, 9.212, 20.155], [-3.398, 12.538, 20.16], [-4.22, 15.844, 20.182], [-0.913, 2.551, 20.203], [0.468, 6.556, 21.155], [-0.361, 9.891, 21.147], [-1.189, 13.216, 21.145], [-6.173, 8.225, 21.151], [1.302, 3.233, 21.168], [-3.548, 7.177, 21.159], [-4.376, 10.492, 21.158], [-5.21, 13.808, 21.176], [2.265, 8.816, 21.196], [-2.722, 3.845, 21.188], [-1.342, 7.847, 22.138], [-2.178, 11.172, 22.134], [-3.005, 14.494, 22.14], [0.322, 1.196, 22.153], [-0.51, 4.519, 22.15], [-3.83, 5.353, 22.993], [-4.664, 8.676, 22.998], [-5.499, 12.0, 23.009], [1.979, 7.014, 23.011], [1.149, 10.337, 23.004], [-0.22, 6.329, 23.986], [-1.063, 9.656, 23.957], [-1.892, 12.976, 23.95], [-6.875, 8.003, 23.968], [0.604, 3.013, 23.99], [-2.852, 7.387, 23.983], [-3.692, 10.712, 23.988], [-4.517, 14.042, 23.997], [2.962, 9.061, 24.003], [-2.019, 4.069, 23.999], [0.749, 8.364, 24.976], [-0.071, 11.704, 24.957], [-5.062, 6.714, 24.951], [-5.893, 10.049, 24.984], [1.597, 5.047, 24.992], [-1.72, 5.875, 25.833], [-2.598, 9.202, 25.81], [-3.415, 12.524, 25.802], [-4.231, 15.843, 25.821], [-0.903, 2.565, 25.848]]}, "structure_relaxed_in_r2scan": {"lattice_angstrom": [[4.154, 8.308, 0.0], [-8.308, 8.308, 0.0], [-3.921, -2.079, 43.307]], "species": ["Pd", "Pd", "Pd", "Pd", "Pd", "Pd", "Pd", "Pd", "Pd", "Pd", "Si", "Si", "Si", "Si", "Si", "Si", "Si", "Si", "Si", "Si", "Pd", "Pd", "Pd", "Pd", "Pd", "Pd", "Pd", "Pd", "Pd", "Pd", "As", "Ga", "Pd", "As", "As", "As", "As", "As", "In", "In", "In", "In", "In", "In", "As", "As", "As", "As", "As", "As", "Ga", "Ga", "Ga", "Ga", "Ga", "Ga", "As", "As", "As", "As", "As", "As", "In", "In", "In", "In", "In", "In", "As", "As", "As", "As", "As", "As", "Ga", "Ga", "Ga", "Ga", "Ga", "Ga", "As", "As", "As", "As", "As", "As", "In", "In", "In", "In", "In", "In", "As", "As", "As", "As", "As", "As", "Ga", "Ga", "Ga", "Ga", "Ga", "Ga", "As", "As", "As", "As", "As", "As", "In", "In", "In", "In", "In", "In", "As", "As", "As", "As", "As", "As", "Ga", "Ga", "Ga", "Ga", "Ga", "Ga", "As", "As", "As", "As", "As", "As", "In", "In", "In", "In", "In", "In", "Pd", "As", "Pd", "Pd", "Pd", "Pd", "Pd", "Pd", "Pd", "Pd", "Pd", "Pd", "Si", "Si", "Si", "Si", "Si", "Si", "Si", "Si", "Si", "Si", "Pd", "Pd", "Pd", "Pd", "Pd", "Pd", "Pd", "Pd", "Pd", "Pd", "Si", "Si", "Si", "Si", "Si", "Si", "Si", "Si", "Si", "Si", "Pd", "Pd", "Pd", "Pd", "Pd", "Pd", "Pd", "Pd", "Pd", "Pd", "Si", "Si", "Si", "Si", "Si", "Si", "Si", "Si", "Si", "Si", "Pd", "Pd", "Pd", "Pd", "Pd", "Pd", "Pd", "Pd", "Pd", "Pd", "Si", "Si", "Si", "Si", "Si", "Si", "Si", "Si", "Si", "Si"], "cartesian_positions_angstrom": [[-0.619, 3.668, -16.607], [-1.432, 6.969, -16.583], [-2.246, 10.307, -16.55], [0.392, 9.24, -16.522], [-6.258, 10.934, -16.498], [-8.058, 8.567, -16.489], [-3.082, 13.642, -16.48], [1.242, 5.94, -16.487], [-0.457, 12.584, -16.448], [-5.407, 7.6, -16.446], [-2.447, 4.914, -15.482], [-1.518, 1.582, -15.484], [-3.231, 8.287, -15.454], [-4.046, 11.59, -15.421], [-4.827, 14.897, -15.325], [0.858, 4.104, -14.714], [-0.739, 10.718, -14.662], [-6.563, 9.079, -14.609], [-0.002, 7.445, -14.612], [-5.743, 5.791, -14.508], [-2.192, 6.737, -13.949], [-1.316, 3.443, -13.925], [-2.922, 10.125, -13.834], [1.029, 9.468, -13.811], [-5.715, 11.104, -13.756], [-3.77, 13.313, -13.724], [3.746, 8.488, -13.716], [1.783, 6.126, -13.742], [-4.017, 4.376, -13.638], [-4.803, 7.842, -13.617], [-1.941, 12.444, -12.147], [0.009, 4.932, -12.263], [-0.248, 7.557, -12.173], [-6.747, 8.241, -12.037], [-2.774, 8.237, -11.966], [2.1, 8.32, -11.781], [-5.907, 12.65, -11.732], [-2.294, 4.097, -11.721], [-2.07, 14.466, -10.434], [-6.256, 10.307, -10.427], [-2.104, 10.382, -10.438], [-2.051, 6.31, -10.221], [2.062, 10.346, -10.102], [2.239, 6.357, -10.01], [-4.174, 10.384, -8.758], [-4.192, 6.242, -8.698], [0.068, 2.1, -8.647], [-0.101, 10.358, -8.659], [0.026, 6.259, -8.594], [-3.964, 14.55, -8.55], [-0.034, 12.468, -7.316], [-4.15, 8.326, -7.342], [-4.15, 12.423, -7.297], [0.062, 0.037, -7.248], [0.001, 4.153, -7.257], [-0.017, 8.332, -7.237], [-2.084, 12.452, -5.92], [-6.182, 8.321, -5.907], [2.087, 4.153, -5.922], [2.099, 8.317, -5.928], [-2.102, 4.15, -5.938], [-2.102, 8.308, -5.92], [-2.077, 10.385, -4.323], [-2.077, 14.54, -4.323], [-6.231, 10.385, -4.323], [2.077, 6.231, -4.323], [2.077, 10.385, -4.323], [-2.077, 6.231, -4.323], [0.0, 10.385, -2.726], [-4.154, 6.231, -2.726], [-4.154, 10.385, -2.726], [-4.154, 14.54, -2.726], [0.0, 2.077, -2.726], [0.0, 6.231, -2.726], [0.0, 12.462, -1.363], [-4.154, 8.308, -1.363], [-4.154, 12.462, -1.363], [0.0, 0.0, -1.363], [0.0, 4.154, -1.363], [0.0, 8.308, -1.363], [-2.077, 12.462, 0.0], [-6.231, 8.308, 0.0], [2.077, 4.154, 0.0], [2.077, 8.308, 0.0], [-2.077, 4.154, 0.0], [-2.077, 8.308, 0.0], [-2.077, 10.385, 1.597], [-2.077, 14.54, 1.597], [-6.231, 10.385, 1.597], [2.077, 6.231, 1.597], [2.077, 10.385, 1.597], [-2.077, 6.231, 1.597], [0.0, 10.385, 3.195], [-4.154, 6.231, 3.195], [-4.154, 10.385, 3.195], [-4.154, 14.54, 3.195], [0.0, 2.077, 3.195], [0.0, 6.231, 3.195], [0.0, 12.462, 4.557], [-4.154, 8.308, 4.557], [-4.154, 12.462, 4.557], [0.0, 0.0, 4.557], [0.0, 4.154, 4.557], [0.0, 8.308, 4.557], [-2.076, 12.481, 5.904], [-6.226, 8.316, 5.925], [2.076, 4.154, 5.926], [2.068, 8.29, 5.926], [-2.078, 4.129, 5.91], [-2.073, 8.306, 5.922], [-2.054, 10.41, 7.494], [-2.074, 6.204, 7.498], [2.05, 10.366, 7.528], [-6.227, 6.237, 7.522], [-6.206, 10.39, 7.539], [2.043, 6.22, 7.548], [-0.01, 2.039, 9.102], [-4.098, 10.428, 9.107], [-4.158, 14.566, 9.114], [-4.139, 6.206, 9.102], [-0.045, 6.183, 9.147], [-0.02, 10.414, 9.145], [-4.082, 8.314, 10.4], [-0.066, 8.301, 10.462], [-4.094, 12.521, 10.487], [-0.034, 4.066, 10.5], [4.128, 8.306, 10.508], [-4.087, 4.179, 10.554], [-6.129, 8.35, 11.738], [-6.215, 12.38, 11.789], [1.986, 8.283, 11.81], [-2.111, 8.21, 11.907], [-2.049, 12.475, 11.92], [-2.058, 4.087, 11.996], [1.665, 6.125, 13.338], [-5.804, 10.345, 13.436], [-5.568, 6.436, 13.434], [1.478, 10.263, 13.512], [-2.225, 10.262, 13.568], [-1.782, 6.158, 13.678], [-3.458, 12.687, 14.026], [-4.232, 15.784, 14.398], [-0.391, 9.888, 15.54], [0.24, 6.483, 15.566], [-6.242, 8.257, 15.601], [-3.583, 7.128, 15.579], [1.205, 3.142, 15.613], [-1.236, 13.15, 15.598], [-4.313, 10.52, 15.638], [-2.632, 3.795, 15.693], [-5.287, 13.844, 15.705], [2.276, 8.826, 15.722], [-3.054, 14.477, 16.383], [-1.42, 7.92, 16.394], [-2.172, 11.156, 16.426], [0.258, 1.193, 16.477], [-0.5, 4.464, 16.535], [-3.751, 5.34, 17.228], [-4.608, 8.703, 17.246], [-5.494, 12.009, 17.262], [1.931, 6.99, 17.305], [1.19, 10.326, 17.319], [-1.026, 9.683, 18.321], [-0.223, 6.339, 18.33], [-6.827, 8.021, 18.352], [-2.851, 7.396, 18.335], [-1.839, 13.032, 18.327], [-3.682, 10.736, 18.354], [0.624, 3.035, 18.396], [-4.517, 14.044, 18.402], [-2.016, 4.062, 18.427], [2.959, 9.024, 18.437], [0.736, 8.369, 19.35], [-0.085, 11.717, 19.337], [-5.048, 6.739, 19.32], [-5.884, 10.047, 19.324], [1.583, 5.055, 19.343], [-1.742, 5.894, 20.18], [-2.574, 9.221, 20.141], [-3.394, 12.549, 20.151], [-4.226, 15.85, 20.167], [-0.919, 2.556, 20.204], [0.468, 6.55, 21.144], [-0.367, 9.884, 21.134], [-1.193, 13.217, 21.134], [-6.177, 8.222, 21.145], [1.302, 3.214, 21.17], [-3.537, 7.185, 21.164], [-4.361, 10.507, 21.16], [-5.2, 13.815, 21.187], [2.267, 8.821, 21.198], [-2.719, 3.858, 21.201], [-1.329, 7.841, 22.151], [-2.162, 11.176, 22.152], [-2.991, 14.491, 22.159], [0.33, 1.189, 22.172], [-0.496, 4.512, 22.168], [-3.828, 5.352, 22.988], [-4.65, 8.676, 22.983], [-5.483, 11.995, 23.003], [1.985, 7.01, 23.002], [1.158, 10.333, 22.991], [-0.214, 6.334, 23.976], [-1.057, 9.659, 23.944], [-1.891, 12.977, 23.964], [-6.866, 8.01, 23.961], [0.618, 3.022, 23.979], [-2.853, 7.381, 23.988], [-3.693, 10.704, 23.999], [-4.519, 14.039, 24.004], [2.961, 9.053, 24.009], [-2.02, 4.064, 24.013], [0.744, 8.37, 24.985], [-0.076, 11.708, 24.97], [-5.07, 6.708, 24.964], [-5.896, 10.051, 24.994], [1.596, 5.056, 25.004], [-1.724, 5.885, 25.815], [-2.599, 9.205, 25.793], [-3.426, 12.53, 25.797], [-4.237, 15.86, 25.807], [-0.888, 2.578, 25.834]]}}, {"contact_face": "(100)", "contact_strains_percent": [2.1, -4.2], "area_angstrom2": 103.5, "formula": "As54Ga24In31Pd62Si50", "electron_barrier_eV": -0.07, "hole_barrier_eV": 0.59, "interface_energy_J_per_m2": 0.67, "rough_electron_barriers_at_the_semiconductors_upper_and_lower_faces_from_the_field_in_its_middle_eV": [0.01, -0.16], "k_mesh": [4, 2, 1], "largest_force_eV_per_angstrom": 0.077, "relaxation_settled": true, "thickest_mixed_layer_angstrom": 0.8, "contact_atoms": 112, "contact_atoms_over_3.6_angstrom_from_the_semiconductors": 80, "structure_from_the_learned_potential": {"lattice_angstrom": [[4.154, 4.154, 0.0], [-12.462, 12.462, 0.0], [-3.967, 6.298, 43.095]], "species": ["Pd", "Pd", "Pd", "Pd", "Pd", "Pd", "Pd", "Pd", "Pd", "Pd", "Si", "Si", "Si", "Si", "Si", "Si", "Si", "Si", "Si", "Si", "Pd", "Pd", "Pd", "Pd", "Pd", "Pd", "Pd", "Pd", "Pd", "Pd", "As", "As", "As", "Pd", "As", "As", "As", "In", "In", "In", "In", "In", "In", "As", "As", "As", "As", "As", "As", "Ga", "Ga", "Ga", "Ga", "Ga", "Ga", "As", "As", "As", "As", "As", "As", "In", "In", "In", "In", "In", "In", "As", "As", "As", "As", "As", "As", "Ga", "Ga", "Ga", "Ga", "Ga", "Ga", "As", "As", "As", "As", "As", "As", "In", "In", "In", "In", "In", "In", "As", "As", "As", "As", "As", "As", "Ga", "Ga", "Ga", "Ga", "Ga", "Ga", "As", "As", "As", "As", "As", "As", "In", "In", "In", "In", "In", "In", "As", "As", "As", "As", "As", "As", "Ga", "Ga", "Ga", "Ga", "Ga", "Ga", "As", "As", "As", "As", "As", "As", "Pd", "In", "In", "In", "In", "In", "In", "In", "Pd", "Pd", "Pd", "Pd", "Pd", "Pd", "Pd", "Pd", "Pd", "Pd", "Si", "Si", "Si", "Si", "Si", "Si", "Si", "Si", "Si", "Si", "Pd", "Pd", "Pd", "Pd", "Pd", "Pd", "Pd", "Pd", "Pd", "Pd", "Si", "Si", "Si", "Si", "Si", "Si", "Si", "Si", "Si", "Si", "Pd", "Pd", "Pd", "Pd", "Pd", "Pd", "Pd", "Pd", "Pd", "Pd", "Si", "Si", "Si", "Si", "Si", "Si", "Si", "Si", "Si", "Si", "Pd", "Pd", "Pd", "Pd", "Pd", "Pd", "Pd", "Pd", "Pd", "Pd", "Si", "Si", "Si", "Si", "Si", "Si", "Si", "Si", "Si", "Si"], "cartesian_positions_angstrom": [[-2.68, 7.483, -16.463], [-5.206, 9.977, -16.428], [-7.655, 12.46, -16.39], [2.275, 2.545, -16.404], [-7.351, 15.299, -16.404], [-0.182, 4.972, -16.35], [2.63, 5.344, -16.348], [-2.396, 10.33, -16.357], [0.156, 7.817, -16.317], [-4.817, 12.792, -16.329], [-9.901, 12.782, -15.409], [-4.884, 7.705, -15.341], [-2.39, 5.326, -15.271], [0.126, 2.759, -15.254], [-7.392, 10.335, -15.237], [-1.587, 8.588, -14.598], [-6.536, 13.606, -14.554], [0.924, 6.112, -14.5], [3.355, 3.611, -14.489], [-4.106, 11.035, -14.473], [-5.67, 9.35, -13.809], [-3.194, 7.075, -13.735], [-11.09, 11.613, -13.696], [-0.663, 4.489, -13.643], [-8.267, 12.178, -13.651], [-10.578, 14.385, -13.65], [-3.593, 4.138, -13.555], [-8.56, 9.15, -13.564], [-6.046, 6.506, -13.552], [-1.067, 1.587, -13.546], [1.483, 4.179, -12.228], [-1.518, 8.183, -12.019], [-6.373, 12.479, -11.981], [-4.323, 10.999, -12.047], [-9.887, 12.544, -11.759], [-6.589, 8.463, -11.76], [-2.027, 4.044, -11.675], [-2.013, 10.289, -10.41], [-6.276, 14.541, -10.317], [2.037, 2.248, -10.324], [2.051, 5.994, -10.248], [-2.022, 6.228, -10.226], [-6.259, 10.495, -10.077], [-4.158, 6.253, -8.709], [-4.061, 10.367, -8.675], [-8.335, 14.606, -8.693], [-0.005, 2.039, -8.683], [-8.391, 10.397, -8.625], [0.021, 6.212, -8.609], [-8.287, 8.303, -7.282], [-8.335, 12.506, -7.306], [-4.135, 4.168, -7.3], [-4.15, 8.299, -7.29], [0.021, 0.003, -7.272], [-0.017, 4.129, -7.28], [-6.238, 12.462, -5.947], [-10.381, 12.469, -5.913], [-2.065, 8.307, -5.938], [-6.217, 8.31, -5.924], [2.078, 4.148, -5.93], [-2.079, 4.154, -5.919], [-6.231, 10.385, -4.323], [-10.385, 10.385, -4.323], [-2.077, 6.231, -4.323], [-6.231, 6.231, -4.323], [2.077, 2.077, -4.323], [-2.077, 2.077, -4.323], [-4.154, 10.385, -2.726], [-8.308, 10.385, -2.726], [0.0, 6.231, -2.726], [-4.154, 6.231, -2.726], [-8.308, 14.54, -2.726], [0.0, 2.077, -2.726], [-8.308, 8.308, -1.363], [-8.308, 12.462, -1.363], [-4.154, 4.154, -1.363], [-4.154, 8.308, -1.363], [0.0, 0.0, -1.363], [0.0, 4.154, -1.363], [-6.231, 12.462, 0.0], [-10.385, 12.462, 0.0], [-2.077, 8.308, 0.0], [-6.231, 8.308, 0.0], [2.077, 4.154, 0.0], [-2.077, 4.154, 0.0], [-6.231, 10.385, 1.597], [-10.385, 10.385, 1.597], [-2.077, 6.231, 1.597], [-6.231, 6.231, 1.597], [2.077, 2.077, 1.597], [-2.077, 2.077, 1.597], [-4.154, 10.385, 3.195], [-8.308, 10.385, 3.195], [0.0, 6.231, 3.195], [-4.154, 6.231, 3.195], [-8.308, 14.54, 3.195], [0.0, 2.077, 3.195], [-8.308, 8.308, 4.557], [-8.308, 12.462, 4.557], [-4.154, 4.154, 4.557], [-4.154, 8.308, 4.557], [0.0, 0.0, 4.557], [0.0, 4.154, 4.557], [-6.227, 12.459, 5.915], [-10.381, 12.465, 5.905], [-2.079, 8.278, 5.938], [-6.229, 8.307, 5.93], [2.069, 4.152, 5.933], [-2.075, 4.154, 5.942], [-10.346, 10.393, 7.49], [-2.083, 10.369, 7.502], [-6.259, 10.393, 7.519], [-10.386, 14.524, 7.514], [2.068, 6.228, 7.533], [-2.085, 6.214, 7.568], [-8.27, 14.524, 9.066], [-4.161, 10.431, 9.091], [0.0, 1.988, 9.122], [-4.189, 6.195, 9.162], [-8.319, 10.442, 9.142], [0.005, 6.244, 9.182], [-4.269, 8.344, 10.391], [0.084, 4.09, 10.408], [-4.211, 12.511, 10.472], [-8.244, 16.504, 10.506], [-8.267, 12.541, 10.513], [-0.037, 8.307, 10.594], [-6.278, 8.403, 11.815], [2.109, 3.869, 11.844], [-1.975, 3.991, 11.838], [-2.27, 8.275, 11.917], [-10.337, 12.515, 11.913], [-6.215, 12.472, 11.934], [-4.211, 4.305, 13.258], [2.318, 5.943, 13.34], [-2.516, 10.484, 13.374], [-9.746, 10.447, 13.399], [-6.184, 10.381, 13.606], [1.707, 1.991, 13.757], [-3.44, 6.904, 13.864], [-0.836, 4.844, 14.049], [-4.204, 11.162, 15.435], [3.303, 3.726, 15.443], [0.794, 6.328, 15.524], [-0.416, 2.478, 15.527], [-1.73, 8.739, 15.533], [-8.11, 10.083, 15.574], [-6.812, 13.672, 15.612], [-10.398, 12.339, 15.62], [-5.485, 7.46, 15.644], [-3.042, 4.996, 15.718], [1.164, 4.113, 16.392], [-6.363, 11.505, 16.405], [-8.954, 14.065, 16.429], [-3.901, 9.061, 16.442], [-1.391, 6.608, 16.479], [-7.238, 8.32, 17.123], [0.344, 0.751, 17.162], [-2.132, 3.294, 17.245], [-9.732, 10.724, 17.295], [-4.734, 5.817, 17.3], [-4.66, 10.829, 18.264], [0.353, 5.826, 18.267], [0.054, 2.967, 18.282], [2.856, 3.326, 18.289], [-2.19, 8.338, 18.308], [-7.484, 10.453, 18.324], [-7.164, 13.279, 18.36], [-5.038, 8.03, 18.356], [-9.976, 12.977, 18.369], [-2.496, 5.5, 18.374], [-4.953, 13.005, 19.276], [-7.427, 15.498, 19.273], [2.553, 5.535, 19.236], [0.037, 8.018, 19.268], [-2.47, 10.544, 19.266], [-5.78, 9.706, 20.119], [-8.277, 12.16, 20.155], [1.714, 2.212, 20.122], [-0.774, 4.694, 20.087], [-3.298, 7.201, 20.129], [-4.167, 11.301, 21.097], [-6.653, 13.79, 21.116], [3.317, 3.827, 21.096], [0.831, 6.31, 21.073], [-1.669, 8.814, 21.09], [-7.993, 9.954, 21.123], [-10.489, 12.455, 21.132], [-0.509, 2.488, 21.093], [-2.998, 4.975, 21.118], [-5.51, 7.481, 21.123], [-6.379, 11.568, 22.097], [-8.872, 14.074, 22.092], [1.098, 4.099, 22.075], [-1.383, 6.596, 22.077], [-3.885, 9.089, 22.084], [-7.211, 8.25, 22.951], [-9.696, 10.743, 22.953], [0.268, 0.784, 22.94], [-2.224, 3.266, 22.926], [-4.711, 5.766, 22.932], [-4.668, 10.791, 23.929], [-7.155, 13.274, 23.901], [2.8, 3.319, 23.9], [0.326, 5.803, 23.907], [-2.175, 8.306, 23.903], [-7.483, 10.459, 23.952], [-9.98, 12.96, 23.931], [-0.016, 2.995, 23.927], [-2.494, 5.486, 23.918], [-4.991, 7.979, 23.93], [-4.926, 12.997, 24.926], [-7.451, 15.501, 24.889], [2.541, 5.536, 24.914], [0.036, 8.017, 24.886], [-2.451, 10.528, 24.905], [-5.769, 9.684, 25.774], [-8.29, 12.164, 25.746], [1.696, 2.209, 25.742], [-0.787, 4.675, 25.75], [-3.294, 7.201, 25.746]]}, "structure_relaxed_in_r2scan": {"lattice_angstrom": [[4.154, 4.154, 0.0], [-12.462, 12.462, 0.0], [-3.958, 6.298, 43.091]], "species": ["Pd", "Pd", "Pd", "Pd", "Pd", "Pd", "Pd", "Pd", "Pd", "Pd", "Si", "Si", "Si", "Si", "Si", "Si", "Si", "Si", "Si", "Si", "Pd", "Pd", "Pd", "Pd", "Pd", "Pd", "Pd", "Pd", "Pd", "Pd", "As", "As", "As", "Pd", "As", "As", "As", "In", "In", "In", "In", "In", "In", "As", "As", "As", "As", "As", "As", "Ga", "Ga", "Ga", "Ga", "Ga", "Ga", "As", "As", "As", "As", "As", "As", "In", "In", "In", "In", "In", "In", "As", "As", "As", "As", "As", "As", "Ga", "Ga", "Ga", "Ga", "Ga", "Ga", "As", "As", "As", "As", "As", "As", "In", "In", "In", "In", "In", "In", "As", "As", "As", "As", "As", "As", "Ga", "Ga", "Ga", "Ga", "Ga", "Ga", "As", "As", "As", "As", "As", "As", "In", "In", "In", "In", "In", "In", "As", "As", "As", "As", "As", "As", "Ga", "Ga", "Ga", "Ga", "Ga", "Ga", "As", "As", "As", "As", "As", "As", "Pd", "In", "In", "In", "In", "In", "In", "In", "Pd", "Pd", "Pd", "Pd", "Pd", "Pd", "Pd", "Pd", "Pd", "Pd", "Si", "Si", "Si", "Si", "Si", "Si", "Si", "Si", "Si", "Si", "Pd", "Pd", "Pd", "Pd", "Pd", "Pd", "Pd", "Pd", "Pd", "Pd", "Si", "Si", "Si", "Si", "Si", "Si", "Si", "Si", "Si", "Si", "Pd", "Pd", "Pd", "Pd", "Pd", "Pd", "Pd", "Pd", "Pd", "Pd", "Si", "Si", "Si", "Si", "Si", "Si", "Si", "Si", "Si", "Si", "Pd", "Pd", "Pd", "Pd", "Pd", "Pd", "Pd", "Pd", "Pd", "Pd", "Si", "Si", "Si", "Si", "Si", "Si", "Si", "Si", "Si", "Si"], "cartesian_positions_angstrom": [[-2.692, 7.477, -16.46], [-5.218, 9.969, -16.434], [-7.671, 12.463, -16.386], [2.262, 2.51, -16.413], [-7.355, 15.303, -16.39], [-0.199, 4.959, -16.343], [2.624, 5.328, -16.342], [-2.392, 10.334, -16.341], [0.148, 7.817, -16.31], [-4.823, 12.791, -16.326], [-9.895, 12.756, -15.411], [-4.872, 7.719, -15.33], [-2.406, 5.317, -15.286], [0.113, 2.76, -15.247], [-7.412, 10.341, -15.236], [-1.602, 8.591, -14.599], [-6.541, 13.602, -14.554], [0.908, 6.113, -14.496], [3.35, 3.616, -14.524], [-4.094, 11.045, -14.493], [-5.684, 9.378, -13.814], [-3.177, 7.044, -13.732], [-11.111, 11.619, -13.698], [-0.72, 4.502, -13.63], [-8.287, 12.2, -13.622], [-10.557, 14.397, -13.676], [-3.598, 4.136, -13.547], [-8.565, 9.153, -13.554], [-6.023, 6.532, -13.56], [-1.077, 1.568, -13.54], [1.452, 4.154, -12.207], [-1.543, 8.2, -12.024], [-6.366, 12.466, -11.958], [-4.289, 11.016, -12.069], [-9.983, 12.555, -11.753], [-6.536, 8.443, -11.754], [-2.06, 4.063, -11.653], [-2.045, 10.286, -10.38], [-6.258, 14.529, -10.309], [2.032, 2.243, -10.294], [2.095, 5.971, -10.279], [-2.017, 6.253, -10.216], [-6.227, 10.482, -10.087], [-4.161, 6.264, -8.693], [-4.068, 10.351, -8.618], [-8.333, 14.609, -8.676], [-0.003, 2.03, -8.647], [-8.369, 10.391, -8.618], [0.048, 6.207, -8.617], [-8.282, 8.303, -7.271], [-8.332, 12.501, -7.305], [-4.132, 4.163, -7.31], [-4.144, 8.294, -7.261], [0.021, -0.004, -7.248], [-0.011, 4.133, -7.275], [-6.237, 12.462, -5.945], [-10.375, 12.471, -5.907], [-2.055, 8.305, -5.928], [-6.217, 8.308, -5.911], [2.078, 4.146, -5.918], [-2.08, 4.157, -5.923], [-6.231, 10.385, -4.323], [-10.385, 10.385, -4.323], [-2.077, 6.231, -4.323], [-6.231, 6.231, -4.323], [2.077, 2.077, -4.323], [-2.077, 2.077, -4.323], [-4.154, 10.385, -2.726], [-8.308, 10.385, -2.726], [0.0, 6.231, -2.726], [-4.154, 6.231, -2.726], [-8.308, 14.54, -2.726], [0.0, 2.077, -2.726], [-8.308, 8.308, -1.363], [-8.308, 12.462, -1.363], [-4.154, 4.154, -1.363], [-4.154, 8.308, -1.363], [0.0, 0.0, -1.363], [0.0, 4.154, -1.363], [-6.231, 12.462, 0.0], [-10.385, 12.462, 0.0], [-2.077, 8.308, 0.0], [-6.231, 8.308, 0.0], [2.077, 4.154, 0.0], [-2.077, 4.154, 0.0], [-6.231, 10.385, 1.597], [-10.385, 10.385, 1.597], [-2.077, 6.231, 1.597], [-6.231, 6.231, 1.597], [2.077, 2.077, 1.597], [-2.077, 2.077, 1.597], [-4.154, 10.385, 3.195], [-8.308, 10.385, 3.195], [0.0, 6.231, 3.195], [-4.154, 6.231, 3.195], [-8.308, 14.54, 3.195], [0.0, 2.077, 3.195], [-8.308, 8.308, 4.557], [-8.308, 12.462, 4.557], [-4.154, 4.154, 4.557], [-4.154, 8.308, 4.557], [0.0, 0.0, 4.557], [0.0, 4.154, 4.557], [-6.226, 12.46, 5.908], [-10.379, 12.463, 5.899], [-2.079, 8.275, 5.932], [-6.228, 8.314, 5.925], [2.07, 4.155, 5.929], [-2.071, 4.152, 5.933], [-10.327, 10.393, 7.492], [-2.068, 10.369, 7.503], [-6.238, 10.398, 7.527], [-10.372, 14.522, 7.51], [2.076, 6.234, 7.538], [-2.067, 6.211, 7.574], [-8.254, 14.537, 9.055], [-4.139, 10.437, 9.098], [0.018, 1.988, 9.113], [-4.173, 6.193, 9.162], [-8.3, 10.455, 9.144], [0.021, 6.264, 9.195], [-4.246, 8.34, 10.396], [0.132, 4.096, 10.398], [-4.179, 12.522, 10.489], [-8.212, 16.516, 10.51], [-8.25, 12.564, 10.518], [-0.03, 8.327, 10.637], [-6.236, 8.417, 11.821], [2.152, 3.877, 11.826], [-1.926, 4.008, 11.804], [-2.3, 8.283, 11.992], [-10.315, 12.534, 11.908], [-6.2, 12.511, 11.908], [-4.212, 4.268, 13.247], [2.264, 5.983, 13.318], [-2.634, 10.521, 13.382], [-9.7, 10.476, 13.404], [-6.201, 10.425, 13.603], [1.685, 2.004, 13.754], [-3.463, 6.872, 13.903], [-0.78, 4.869, 14.015], [-4.248, 11.161, 15.455], [3.301, 3.706, 15.448], [0.804, 6.3, 15.556], [-0.404, 2.468, 15.498], [-1.691, 8.733, 15.519], [-8.101, 10.091, 15.575], [-6.795, 13.673, 15.602], [-10.374, 12.339, 15.616], [-5.523, 7.452, 15.625], [-2.986, 4.964, 15.691], [1.159, 4.088, 16.403], [-6.389, 11.509, 16.431], [-8.934, 14.049, 16.438], [-3.906, 9.032, 16.39], [-1.395, 6.594, 16.467], [-7.254, 8.308, 17.117], [0.338, 0.735, 17.141], [-2.116, 3.286, 17.239], [-9.742, 10.713, 17.289], [-4.727, 5.801, 17.267], [-4.671, 10.802, 18.247], [0.35, 5.802, 18.269], [0.048, 2.911, 18.271], [2.862, 3.296, 18.267], [-2.196, 8.328, 18.274], [-7.521, 10.43, 18.318], [-7.176, 13.272, 18.336], [-5.06, 8.0, 18.328], [-9.997, 12.945, 18.356], [-2.521, 5.479, 18.36], [-4.974, 12.962, 19.288], [-7.435, 15.47, 19.286], [2.549, 5.49, 19.261], [0.012, 8.005, 19.264], [-2.485, 10.517, 19.27], [-5.797, 9.676, 20.093], [-8.294, 12.124, 20.128], [1.702, 2.184, 20.113], [-0.796, 4.663, 20.063], [-3.319, 7.177, 20.093], [-4.179, 11.268, 21.081], [-6.671, 13.752, 21.104], [3.306, 3.801, 21.08], [0.804, 6.291, 21.059], [-1.685, 8.783, 21.071], [-7.99, 9.932, 21.124], [-10.481, 12.437, 21.134], [-0.517, 2.481, 21.097], [-3.003, 4.963, 21.113], [-5.511, 7.463, 21.125], [-6.376, 11.547, 22.109], [-8.872, 14.068, 22.113], [1.103, 4.092, 22.083], [-1.392, 6.586, 22.085], [-3.879, 9.073, 22.097], [-7.211, 8.241, 22.935], [-9.7, 10.735, 22.926], [0.273, 0.776, 22.916], [-2.225, 3.255, 22.902], [-4.707, 5.754, 22.898], [-4.674, 10.779, 23.917], [-7.153, 13.266, 23.884], [2.799, 3.309, 23.894], [0.326, 5.792, 23.893], [-2.166, 8.289, 23.891], [-7.508, 10.447, 23.962], [-9.985, 12.932, 23.941], [-0.03, 2.978, 23.932], [-2.505, 5.457, 23.927], [-5.004, 7.951, 23.928], [-4.941, 12.97, 24.938], [-7.461, 15.48, 24.903], [2.529, 5.521, 24.92], [0.026, 7.99, 24.9], [-2.467, 10.503, 24.916], [-5.782, 9.66, 25.757], [-8.292, 12.154, 25.727], [1.69, 2.199, 25.735], [-0.789, 4.663, 25.747], [-3.306, 7.187, 25.722]]}}, {"contact_face": "(001)", "contact_strains_percent": [5.3, 2.1], "area_angstrom2": 103.5, "formula": "As48Ga25In33Pd60Si50", "electron_barrier_eV": 0.1, "hole_barrier_eV": 0.42, "interface_energy_J_per_m2": 0.61, "k_mesh": [4, 2, 1], "largest_force_eV_per_angstrom": 0.072, "relaxation_settled": true, "thickest_mixed_layer_angstrom": 0.0, "contact_atoms": 110, "contact_atoms_over_3.6_angstrom_from_the_semiconductors": 80, "structure_from_the_learned_potential": {"lattice_angstrom": [[4.154, 4.154, 0.0], [-12.462, 12.462, 0.0], [-0.901, 0.75, 42.688]], "species": ["Pd", "Pd", "Pd", "Pd", "Pd", "Si", "Si", "Si", "Si", "Si", "Si", "Si", "Si", "Si", "Si", "Pd", "Pd", "Pd", "Pd", "Pd", "Pd", "Pd", "Pd", "Pd", "Pd", "Ga", "In", "In", "In", "In", "In", "In", "In", "As", "As", "As", "As", "As", "As", "Ga", "Ga", "Ga", "Ga", "Ga", "Ga", "As", "As", "As", "As", "As", "As", "In", "In", "In", "In", "In", "In", "As", "As", "As", "As", "As", "As", "Ga", "Ga", "Ga", "Ga", "Ga", "Ga", "As", "As", "As", "As", "As", "As", "In", "In", "In", "In", "In", "In", "As", "As", "As", "As", "As", "As", "Ga", "Ga", "Ga", "Ga", "Ga", "Ga", "As", "As", "As", "As", "As", "As", "In", "In", "In", "In", "In", "In", "As", "As", "As", "As", "As", "As", "Ga", "Ga", "Ga", "Ga", "Ga", "Ga", "As", "As", "As", "As", "As", "As", "In", "In", "In", "In", "In", "In", "In", "In", "Pd", "Pd", "Pd", "Pd", "Pd", "Pd", "Pd", "Pd", "Pd", "Pd", "Si", "Si", "Si", "Si", "Si", "Si", "Si", "Si", "Si", "Si", "Pd", "Pd", "Pd", "Pd", "Pd", "Pd", "Pd", "Pd", "Pd", "Pd", "Si", "Si", "Si", "Si", "Si", "Si", "Si", "Si", "Si", "Si", "Pd", "Pd", "Pd", "Pd", "Pd", "Pd", "Pd", "Pd", "Pd", "Pd", "Si", "Si", "Si", "Si", "Si", "Si", "Si", "Si", "Si", "Si", "Pd", "Pd", "Pd", "Pd", "Pd", "Pd", "Pd", "Pd", "Pd", "Pd", "Si", "Si", "Si", "Si", "Si", "Si", "Si", "Si", "Si", "Si", "Pd", "Pd", "Pd", "Pd", "Pd"], "cartesian_positions_angstrom": [[-2.549, 4.586, -14.959], [-9.986, 12.065, -14.95], [-5.035, 7.231, -14.906], [-7.555, 9.676, -14.908], [-0.168, 2.304, -14.875], [-7.517, 12.168, -14.217], [-0.099, 4.767, -14.17], [-2.461, 7.201, -14.204], [-4.974, 9.759, -14.146], [-9.959, 14.69, -14.215], [-2.121, 10.158, -13.262], [-7.135, 14.945, -13.262], [0.192, 7.492, -13.255], [-4.615, 12.513, -13.226], [2.876, 5.271, -13.102], [-3.771, 5.787, -12.761], [-11.287, 13.295, -12.809], [-8.85, 10.797, -12.599], [-6.367, 8.502, -12.595], [-1.55, 3.565, -12.486], [-6.68, 12.857, -12.065], [0.764, 5.45, -12.021], [-1.821, 8.131, -12.016], [-9.157, 15.603, -12.115], [-4.125, 10.492, -11.948], [-4.262, 7.871, -11.399], [0.829, 2.886, -11.063], [-9.277, 13.064, -10.974], [-1.998, 5.687, -10.594], [-6.575, 10.516, -10.615], [-2.12, 2.529, -9.958], [-6.083, 14.476, -10.038], [-2.062, 9.998, -10.058], [-8.392, 14.509, -8.773], [-4.013, 6.228, -8.724], [-4.33, 10.42, -8.784], [-0.171, 6.235, -8.675], [-8.155, 10.346, -8.513], [0.085, 2.127, -8.62], [-8.262, 8.24, -7.262], [-8.255, 12.498, -7.271], [-4.21, 4.189, -7.273], [-4.166, 8.335, -7.359], [-0.018, -0.027, -7.329], [0.002, 4.177, -7.257], [-6.193, 12.468, -5.907], [-10.378, 12.452, -5.955], [-2.121, 8.327, -5.934], [-6.192, 8.282, -5.926], [2.085, 4.167, -5.923], [-2.103, 4.152, -5.928], [-6.231, 10.385, -4.323], [-10.385, 10.385, -4.323], [-2.077, 6.231, -4.323], [-6.231, 6.231, -4.323], [2.077, 2.077, -4.323], [-2.077, 2.077, -4.323], [-4.154, 10.385, -2.726], [-8.308, 10.385, -2.726], [0.0, 6.231, -2.726], [-4.154, 6.231, -2.726], [-8.308, 14.54, -2.726], [0.0, 2.077, -2.726], [-8.308, 8.308, -1.363], [-8.308, 12.462, -1.363], [-4.154, 4.154, -1.363], [-4.154, 8.308, -1.363], [0.0, 0.0, -1.363], [0.0, 4.154, -1.363], [-6.231, 12.462, 0.0], [-10.385, 12.462, 0.0], [-2.077, 8.308, 0.0], [-6.231, 8.308, 0.0], [2.077, 4.154, 0.0], [-2.077, 4.154, 0.0], [-6.231, 10.385, 1.597], [-10.385, 10.385, 1.597], [-2.077, 6.231, 1.597], [-6.231, 6.231, 1.597], [2.077, 2.077, 1.597], [-2.077, 2.077, 1.597], [-4.154, 10.385, 3.195], [-8.308, 10.385, 3.195], [0.0, 6.231, 3.195], [-4.154, 6.231, 3.195], [-8.308, 14.54, 3.195], [0.0, 2.077, 3.195], [-8.308, 8.308, 4.557], [-8.308, 12.462, 4.557], [-4.154, 4.154, 4.557], [-4.154, 8.308, 4.557], [0.0, 0.0, 4.557], [0.0, 4.154, 4.557], [-6.229, 12.468, 5.916], [-10.388, 12.456, 5.922], [-2.078, 8.311, 5.938], [-6.227, 8.288, 5.914], [2.077, 4.161, 5.943], [-2.08, 4.136, 5.933], [-6.22, 10.375, 7.474], [-2.093, 6.219, 7.51], [2.043, 2.066, 7.517], [-10.386, 10.385, 7.524], [-6.234, 6.236, 7.54], [-2.072, 2.077, 7.564], [-8.27, 10.357, 9.09], [-8.329, 14.498, 9.096], [-4.184, 10.43, 9.124], [-0.033, 6.215, 9.137], [-4.156, 6.246, 9.144], [0.009, 2.063, 9.191], [-8.247, 12.411, 10.439], [-4.158, 8.364, 10.463], [-0.028, 8.294, 10.476], [-8.344, 16.54, 10.483], [-8.332, 8.345, 10.514], [0.027, 4.169, 10.556], [-10.344, 12.287, 11.729], [-2.136, 4.059, 11.849], [-2.084, 8.46, 11.898], [-6.23, 8.146, 11.911], [-6.264, 12.623, 11.938], [2.114, 4.194, 11.991], [-5.62, 10.395, 13.168], [-2.496, 6.259, 13.216], [-10.309, 14.351, 13.278], [-10.532, 10.668, 13.808], [-5.676, 6.08, 13.871], [-0.62, 0.901, 14.208], [-2.876, 3.297, 14.29], [-7.866, 8.488, 14.377], [-3.976, 10.077, 15.279], [-6.44, 12.462, 15.293], [-8.683, 14.941, 15.299], [-1.264, 7.474, 15.318], [1.005, 5.014, 15.415], [-3.571, 5.673, 15.741], [-10.827, 13.0, 15.854], [-8.573, 10.557, 15.907], [-5.771, 7.908, 16.027], [-0.81, 2.917, 16.045], [-1.157, 5.343, 16.337], [-6.047, 10.405, 16.477], [-3.325, 8.085, 16.515], [1.691, 2.971, 16.517], [-8.421, 12.929, 16.555], [-3.056, 10.751, 17.441], [-5.63, 13.287, 17.447], [-0.612, 8.387, 17.452], [-8.048, 15.794, 17.467], [1.953, 5.786, 17.496], [-2.294, 4.27, 18.144], [-7.246, 9.171, 18.155], [-9.745, 11.72, 18.212], [0.398, 1.648, 18.217], [-4.583, 6.67, 18.215], [-7.604, 13.745, 18.854], [2.398, 3.779, 18.853], [-0.117, 6.286, 18.777], [-2.602, 8.796, 18.864], [-5.119, 11.24, 18.786], [-7.719, 11.162, 19.529], [-10.158, 13.662, 19.622], [-0.237, 3.685, 19.486], [-2.658, 6.203, 19.575], [-5.21, 8.665, 19.512], [-10.433, 10.929, 20.479], [-0.442, 0.957, 20.457], [-2.961, 3.436, 20.424], [-5.418, 5.962, 20.455], [-7.954, 8.414, 20.42], [-6.366, 12.464, 21.131], [-8.848, 14.989, 21.177], [1.101, 5.002, 21.118], [-1.36, 7.516, 21.144], [-3.895, 10.006, 21.124], [-8.441, 10.386, 21.826], [-10.953, 12.911, 21.881], [-0.979, 2.935, 21.806], [-3.445, 5.418, 21.84], [-5.975, 7.934, 21.817], [-8.333, 12.993, 22.532], [1.622, 3.056, 22.552], [-0.854, 5.525, 22.516], [-3.356, 8.039, 22.519], [-5.842, 10.516, 22.531], [-5.614, 13.214, 23.42], [-8.124, 15.731, 23.475], [1.85, 5.751, 23.409], [-0.635, 8.257, 23.437], [-3.134, 10.746, 23.408], [-9.658, 11.658, 24.116], [0.276, 1.744, 24.151], [-2.178, 4.179, 24.11], [-4.692, 6.718, 24.109], [-7.167, 9.184, 24.123], [-7.584, 13.721, 24.82], [2.363, 3.817, 24.849], [-0.126, 6.253, 24.806], [-2.616, 8.796, 24.814], [-5.084, 11.253, 24.822], [-7.684, 11.154, 25.517], [-10.193, 13.647, 25.494], [-0.213, 3.712, 25.548], [-2.726, 6.16, 25.484], [-5.183, 8.69, 25.514], [-10.411, 10.876, 26.384], [-0.466, 0.996, 26.477], [-2.976, 3.418, 26.368], [-5.426, 5.957, 26.413], [-7.924, 8.451, 26.411], [-6.346, 12.473, 27.137], [-8.866, 14.956, 27.108], [1.087, 5.032, 27.194], [-1.404, 7.492, 27.081], [-3.856, 10.011, 27.154]]}, "structure_relaxed_in_r2scan": {"lattice_angstrom": [[4.154, 4.154, 0.0], [-12.462, 12.462, 0.0], [-0.89, 0.751, 42.63]], "species": ["Pd", "Pd", "Pd", "Pd", "Pd", "Si", "Si", "Si", "Si", "Si", "Si", "Si", "Si", "Si", "Si", "Pd", "Pd", "Pd", "Pd", "Pd", "Pd", "Pd", "Pd", "Pd", "Pd", "Ga", "In", "In", "In", "In", "In", "In", "In", "As", "As", "As", "As", "As", "As", "Ga", "Ga", "Ga", "Ga", "Ga", "Ga", "As", "As", "As", "As", "As", "As", "In", "In", "In", "In", "In", "In", "As", "As", "As", "As", "As", "As", "Ga", "Ga", "Ga", "Ga", "Ga", "Ga", "As", "As", "As", "As", "As", "As", "In", "In", "In", "In", "In", "In", "As", "As", "As", "As", "As", "As", "Ga", "Ga", "Ga", "Ga", "Ga", "Ga", "As", "As", "As", "As", "As", "As", "In", "In", "In", "In", "In", "In", "As", "As", "As", "As", "As", "As", "Ga", "Ga", "Ga", "Ga", "Ga", "Ga", "As", "As", "As", "As", "As", "As", "In", "In", "In", "In", "In", "In", "In", "In", "Pd", "Pd", "Pd", "Pd", "Pd", "Pd", "Pd", "Pd", "Pd", "Pd", "Si", "Si", "Si", "Si", "Si", "Si", "Si", "Si", "Si", "Si", "Pd", "Pd", "Pd", "Pd", "Pd", "Pd", "Pd", "Pd", "Pd", "Pd", "Si", "Si", "Si", "Si", "Si", "Si", "Si", "Si", "Si", "Si", "Pd", "Pd", "Pd", "Pd", "Pd", "Pd", "Pd", "Pd", "Pd", "Pd", "Si", "Si", "Si", "Si", "Si", "Si", "Si", "Si", "Si", "Si", "Pd", "Pd", "Pd", "Pd", "Pd", "Pd", "Pd", "Pd", "Pd", "Pd", "Si", "Si", "Si", "Si", "Si", "Si", "Si", "Si", "Si", "Si", "Pd", "Pd", "Pd", "Pd", "Pd"], "cartesian_positions_angstrom": [[-2.549, 4.632, -14.97], [-9.995, 12.098, -14.957], [-5.031, 7.231, -14.909], [-7.563, 9.682, -14.906], [-0.159, 2.295, -14.874], [-7.546, 12.176, -14.241], [-0.133, 4.755, -14.206], [-2.469, 7.194, -14.223], [-5.006, 9.736, -14.171], [-9.969, 14.666, -14.216], [-2.102, 10.173, -13.234], [-7.136, 14.962, -13.288], [0.195, 7.521, -13.322], [-4.638, 12.525, -13.253], [2.889, 5.244, -13.094], [-3.766, 5.802, -12.756], [-11.291, 13.304, -12.784], [-8.853, 10.788, -12.589], [-6.378, 8.501, -12.564], [-1.55, 3.556, -12.464], [-6.703, 12.853, -12.102], [0.742, 5.484, -12.096], [-1.765, 8.118, -12.027], [-9.139, 15.564, -12.124], [-4.157, 10.506, -11.998], [-4.219, 7.916, -11.513], [0.834, 2.918, -11.087], [-9.303, 13.038, -10.969], [-2.007, 5.702, -10.596], [-6.536, 10.556, -10.568], [-2.127, 2.427, -9.973], [-6.065, 14.37, -10.043], [-2.105, 10.037, -10.09], [-8.39, 14.509, -8.769], [-4.036, 6.194, -8.725], [-4.325, 10.437, -8.726], [-0.185, 6.256, -8.635], [-8.155, 10.349, -8.489], [0.094, 2.119, -8.63], [-8.253, 8.248, -7.231], [-8.256, 12.516, -7.269], [-4.219, 4.191, -7.254], [-4.163, 8.323, -7.367], [-0.008, -0.036, -7.34], [-0.006, 4.176, -7.264], [-6.192, 12.469, -5.895], [-10.385, 12.454, -5.948], [-2.13, 8.318, -5.92], [-6.181, 8.285, -5.91], [2.088, 4.165, -5.926], [-2.106, 4.155, -5.922], [-6.231, 10.385, -4.323], [-10.385, 10.385, -4.323], [-2.077, 6.231, -4.323], [-6.231, 6.231, -4.323], [2.077, 2.077, -4.323], [-2.077, 2.077, -4.323], [-4.154, 10.385, -2.726], [-8.308, 10.385, -2.726], [0.0, 6.231, -2.726], [-4.154, 6.231, -2.726], [-8.308, 14.54, -2.726], [0.0, 2.077, -2.726], [-8.308, 8.308, -1.363], [-8.308, 12.462, -1.363], [-4.154, 4.154, -1.363], [-4.154, 8.308, -1.363], [0.0, 0.0, -1.363], [0.0, 4.154, -1.363], [-6.231, 12.462, 0.0], [-10.385, 12.462, 0.0], [-2.077, 8.308, 0.0], [-6.231, 8.308, 0.0], [2.077, 4.154, 0.0], [-2.077, 4.154, 0.0], [-6.231, 10.385, 1.597], [-10.385, 10.385, 1.597], [-2.077, 6.231, 1.597], [-6.231, 6.231, 1.597], [2.077, 2.077, 1.597], [-2.077, 2.077, 1.597], [-4.154, 10.385, 3.195], [-8.308, 10.385, 3.195], [0.0, 6.231, 3.195], [-4.154, 6.231, 3.195], [-8.308, 14.54, 3.195], [0.0, 2.077, 3.195], [-8.308, 8.308, 4.557], [-8.308, 12.462, 4.557], [-4.154, 4.154, 4.557], [-4.154, 8.308, 4.557], [0.0, 0.0, 4.557], [0.0, 4.154, 4.557], [-6.23, 12.468, 5.908], [-10.39, 12.458, 5.916], [-2.077, 8.309, 5.93], [-6.226, 8.29, 5.905], [2.075, 4.163, 5.935], [-2.08, 4.138, 5.933], [-6.211, 10.374, 7.474], [-2.082, 6.222, 7.523], [2.041, 2.068, 7.518], [-10.389, 10.383, 7.52], [-6.226, 6.235, 7.535], [-2.071, 2.076, 7.572], [-8.27, 10.346, 9.069], [-8.33, 14.497, 9.084], [-4.171, 10.428, 9.111], [-0.024, 6.213, 9.15], [-4.154, 6.247, 9.139], [0.01, 2.069, 9.19], [-8.261, 12.401, 10.415], [-4.172, 8.365, 10.461], [-0.032, 8.304, 10.496], [-8.361, 16.541, 10.491], [-8.318, 8.337, 10.518], [0.032, 4.162, 10.58], [-10.347, 12.289, 11.717], [-2.127, 4.065, 11.868], [-2.108, 8.485, 11.872], [-6.216, 8.175, 11.928], [-6.277, 12.62, 11.885], [2.115, 4.198, 11.997], [-5.663, 10.435, 13.2], [-2.43, 6.283, 13.238], [-10.18, 14.339, 13.291], [-10.56, 10.622, 13.765], [-5.688, 6.103, 13.881], [-0.605, 0.9, 14.234], [-2.89, 3.295, 14.321], [-7.888, 8.447, 14.462], [-3.969, 10.027, 15.292], [-6.451, 12.475, 15.32], [-8.657, 14.947, 15.352], [-1.278, 7.474, 15.389], [1.034, 5.012, 15.464], [-3.559, 5.673, 15.735], [-10.807, 12.998, 15.868], [-8.578, 10.565, 15.891], [-5.78, 7.907, 16.047], [-0.816, 2.913, 16.034], [-1.143, 5.323, 16.351], [-6.058, 10.389, 16.472], [-3.338, 8.081, 16.584], [1.681, 2.966, 16.558], [-8.417, 12.941, 16.605], [-3.048, 10.759, 17.464], [-5.61, 13.283, 17.471], [-0.61, 8.409, 17.491], [-8.036, 15.81, 17.508], [1.986, 5.795, 17.536], [-2.288, 4.265, 18.17], [-7.251, 9.18, 18.185], [-9.73, 11.702, 18.23], [0.366, 1.66, 18.249], [-4.619, 6.666, 18.242], [-7.587, 13.737, 18.875], [2.395, 3.781, 18.868], [-0.096, 6.288, 18.756], [-2.617, 8.809, 18.884], [-5.101, 11.24, 18.77], [-7.69, 11.175, 19.542], [-10.147, 13.676, 19.611], [-0.221, 3.717, 19.484], [-2.658, 6.217, 19.575], [-5.198, 8.694, 19.509], [-10.442, 10.914, 20.492], [-0.448, 0.936, 20.472], [-2.978, 3.431, 20.436], [-5.43, 5.942, 20.471], [-7.973, 8.408, 20.436], [-6.349, 12.463, 21.15], [-8.84, 14.992, 21.189], [1.104, 5.02, 21.126], [-1.354, 7.518, 21.149], [-3.889, 10.017, 21.138], [-8.437, 10.399, 21.821], [-10.935, 12.913, 21.86], [-0.968, 2.938, 21.785], [-3.445, 5.43, 21.832], [-5.962, 7.944, 21.796], [-8.344, 12.974, 22.502], [1.602, 3.039, 22.515], [-0.869, 5.51, 22.487], [-3.377, 8.016, 22.478], [-5.86, 10.493, 22.511], [-5.597, 13.234, 23.429], [-8.103, 15.759, 23.474], [1.87, 5.778, 23.4], [-0.61, 8.271, 23.441], [-3.109, 10.767, 23.398], [-9.672, 11.662, 24.101], [0.291, 1.727, 24.133], [-2.188, 4.175, 24.085], [-4.7, 6.716, 24.096], [-7.174, 9.173, 24.112], [-7.594, 13.73, 24.782], [2.351, 3.822, 24.792], [-0.125, 6.244, 24.771], [-2.622, 8.792, 24.761], [-5.08, 11.236, 24.776], [-7.675, 11.174, 25.462], [-10.171, 13.661, 25.453], [-0.203, 3.72, 25.496], [-2.701, 6.176, 25.426], [-5.167, 8.708, 25.471], [-10.431, 10.884, 26.348], [-0.489, 0.982, 26.44], [-2.981, 3.413, 26.338], [-5.458, 5.944, 26.377], [-7.941, 8.42, 26.391], [-6.342, 12.466, 27.082], [-8.875, 14.982, 27.051], [1.094, 5.014, 27.174], [-1.402, 7.507, 27.017], [-3.859, 10.009, 27.129]]}}, {"contact_face": "(010)", "contact_strains_percent": [5.3, -4.2], "area_angstrom2": 69.0, "formula": "As33Ga16In19Pd32Si28", "electron_barrier_eV": -0.01, "hole_barrier_eV": 0.53, "interface_energy_J_per_m2": 1.11, "rough_electron_barriers_at_the_semiconductors_upper_and_lower_faces_from_the_field_in_its_middle_eV": [0.13, -0.15], "k_mesh": [4, 4, 1], "largest_force_eV_per_angstrom": 0.027, "relaxation_settled": true, "thickest_mixed_layer_angstrom": 0.0, "contact_atoms": 60, "contact_atoms_over_3.6_angstrom_from_the_semiconductors": 37, "structure_from_the_learned_potential": {"lattice_angstrom": [[8.308, 0.0, 0.0], [0.0, 8.308, 0.0], [3.4, 2.382, 38.278]], "species": ["Pd", "Pd", "Pd", "Pd", "Si", "Si", "Si", "Si", "Pd", "Pd", "Si", "Pd", "Si", "Pd", "In", "In", "As", "As", "As", "As", "In", "Ga", "Ga", "Ga", "Ga", "As", "As", "As", "As", "In", "In", "In", "In", "As", "As", "As", "As", "Ga", "Ga", "Ga", "Ga", "As", "As", "As", "As", "In", "In", "In", "In", "As", "As", "As", "As", "Ga", "Ga", "Ga", "Ga", "As", "As", "As", "As", "In", "In", "In", "In", "As", "As", "As", "As", "Ga", "Ga", "Ga", "Ga", "As", "As", "As", "As", "In", "In", "In", "In", "As", "Si", "Si", "Pd", "Pd", "Pd", "Pd", "Pd", "Si", "Si", "Pd", "Pd", "Si", "Si", "Pd", "Si", "Si", "Pd", "Pd", "Si", "Si", "Pd", "Pd", "Si", "Si", "Si", "Si", "Pd", "Pd", "Pd", "Pd", "Si", "Si", "Pd", "Pd", "Si", "Si", "Pd", "Pd", "Si", "Si", "Si", "Si", "Pd", "Pd", "Pd", "Pd"], "cartesian_positions_angstrom": [[2.525, 6.565, -12.774], [0.881, 0.838, -12.74], [5.157, 4.916, -12.697], [6.657, 2.363, -12.705], [4.168, 2.55, -12.528], [4.865, 7.349, -12.585], [0.759, 3.254, -12.438], [8.275, 6.863, -12.598], [5.01, 0.806, -10.984], [0.783, 5.2, -11.056], [7.41, 0.538, -11.03], [2.468, 2.237, -10.783], [6.909, 4.186, -11.119], [6.524, 6.592, -10.764], [3.393, 4.739, -10.668], [2.446, 7.663, -10.252], [4.098, 2.076, -8.709], [8.889, 1.294, -9.288], [8.336, 6.156, -8.842], [4.581, 6.318, -8.809], [6.611, 2.77, -9.006], [0.134, -0.202, -7.342], [8.168, 4.321, -7.263], [4.238, 0.012, -7.281], [4.069, 4.276, -7.345], [6.343, 8.318, -5.97], [6.12, 4.165, -5.891], [2.158, -0.026, -5.931], [1.98, 4.152, -5.989], [6.231, 6.231, -4.323], [6.231, 2.077, -4.323], [2.077, 6.231, -4.323], [2.077, 2.077, -4.323], [0.0, 6.231, -2.726], [8.308, 2.077, -2.726], [4.154, 6.231, -2.726], [4.154, 2.077, -2.726], [0.0, 0.0, -1.363], [8.308, 4.154, -1.363], [4.154, 0.0, -1.363], [4.154, 4.154, -1.363], [6.231, 8.308, 0.0], [6.231, 4.154, 0.0], [2.077, 0.0, 0.0], [2.077, 4.154, 0.0], [6.231, 6.231, 1.597], [6.231, 2.077, 1.597], [2.077, 6.231, 1.597], [2.077, 2.077, 1.597], [0.0, 6.231, 3.195], [8.308, 2.077, 3.195], [4.154, 6.231, 3.195], [4.154, 2.077, 3.195], [0.0, 0.0, 4.557], [8.308, 4.154, 4.557], [4.154, 0.0, 4.557], [4.154, 4.154, 4.557], [6.226, 8.298, 5.93], [6.226, 4.144, 5.916], [2.085, 0.003, 5.934], [2.081, 4.152, 5.92], [6.213, 2.075, 7.52], [6.221, 6.21, 7.52], [2.079, 6.224, 7.522], [2.09, 2.088, 7.533], [8.298, 2.067, 9.1], [8.303, 6.203, 9.106], [4.153, 6.207, 9.142], [4.16, 2.1, 9.164], [8.279, 8.293, 10.437], [0.02, 4.127, 10.469], [4.152, 8.295, 10.469], [4.168, 4.169, 10.571], [2.045, 8.284, 11.797], [6.22, 0.009, 11.834], [2.046, 4.109, 11.914], [6.314, 4.282, 11.934], [6.323, 2.134, 13.396], [1.724, 6.264, 13.423], [1.887, 1.98, 13.505], [6.568, 6.382, 13.626], [4.303, 5.654, 15.097], [8.308, 1.427, 15.412], [3.489, 0.968, 15.452], [4.489, 3.136, 15.462], [0.1, 7.259, 15.472], [1.939, 4.698, 15.595], [5.946, 0.635, 15.595], [4.186, 7.374, 17.057], [2.664, 2.912, 17.062], [1.859, 6.505, 17.038], [1.705, 0.602, 17.134], [0.193, 3.131, 17.183], [6.681, 7.156, 17.104], [6.174, 2.492, 17.083], [5.809, 4.914, 17.184], [3.449, 0.858, 18.79], [7.597, 4.985, 18.744], [4.308, 3.184, 18.854], [0.133, 7.327, 18.829], [4.068, 5.647, 18.792], [8.21, 1.444, 18.821], [5.876, 0.649, 18.741], [1.759, 4.79, 18.783], [6.734, 7.101, 20.524], [2.576, 2.948, 20.513], [6.138, 2.315, 20.52], [1.989, 6.477, 20.505], [5.901, 4.774, 20.526], [1.744, 0.61, 20.525], [4.319, 7.359, 20.51], [0.15, 3.192, 20.484], [3.47, 0.867, 22.215], [7.606, 5.026, 22.222], [4.302, 3.204, 22.212], [0.148, 7.346, 22.227], [4.058, 5.653, 22.232], [8.197, 1.488, 22.212], [5.883, 0.617, 22.271], [1.725, 4.771, 22.22], [6.747, 7.109, 23.96], [2.571, 2.946, 23.893], [6.126, 2.386, 23.933], [1.987, 6.499, 23.905], [5.894, 4.809, 23.916], [1.74, 0.641, 23.88], [4.281, 7.317, 23.972], [0.133, 3.184, 23.926]]}, "structure_relaxed_in_r2scan": {"lattice_angstrom": [[8.308, 0.0, 0.0], [0.0, 8.308, 0.0], [3.404, 2.389, 38.267]], "species": ["Pd", "Pd", "Pd", "Pd", "Si", "Si", "Si", "Si", "Pd", "Pd", "Si", "Pd", "Si", "Pd", "In", "In", "As", "As", "As", "As", "In", "Ga", "Ga", "Ga", "Ga", "As", "As", "As", "As", "In", "In", "In", "In", "As", "As", "As", "As", "Ga", "Ga", "Ga", "Ga", "As", "As", "As", "As", "In", "In", "In", "In", "As", "As", "As", "As", "Ga", "Ga", "Ga", "Ga", "As", "As", "As", "As", "In", "In", "In", "In", "As", "As", "As", "As", "Ga", "Ga", "Ga", "Ga", "As", "As", "As", "As", "In", "In", "In", "In", "As", "Si", "Si", "Pd", "Pd", "Pd", "Pd", "Pd", "Si", "Si", "Pd", "Pd", "Si", "Si", "Pd", "Si", "Si", "Pd", "Pd", "Si", "Si", "Pd", "Pd", "Si", "Si", "Si", "Si", "Pd", "Pd", "Pd", "Pd", "Si", "Si", "Pd", "Pd", "Si", "Si", "Pd", "Pd", "Si", "Si", "Si", "Si", "Pd", "Pd", "Pd", "Pd"], "cartesian_positions_angstrom": [[2.523, 6.575, -12.808], [0.873, 0.862, -12.759], [5.165, 4.91, -12.668], [6.687, 2.366, -12.721], [4.191, 2.571, -12.532], [4.876, 7.332, -12.538], [0.767, 3.283, -12.371], [8.293, 6.882, -12.576], [5.043, 0.819, -10.977], [0.769, 5.277, -11.001], [7.431, 0.515, -11.03], [2.507, 2.241, -10.779], [6.939, 4.181, -11.104], [6.498, 6.598, -10.692], [3.356, 4.759, -10.681], [2.527, 7.694, -10.33], [4.136, 2.041, -8.697], [8.946, 1.239, -9.322], [8.256, 6.103, -8.772], [4.574, 6.327, -8.775], [6.656, 2.721, -9.03], [0.166, -0.22, -7.364], [8.096, 4.217, -7.265], [4.254, -0.01, -7.253], [4.074, 4.253, -7.335], [6.371, 8.324, -5.959], [6.085, 4.165, -5.845], [2.163, -0.028, -5.919], [1.956, 4.144, -5.995], [6.231, 6.231, -4.323], [6.231, 2.077, -4.323], [2.077, 6.231, -4.323], [2.077, 2.077, -4.323], [0.0, 6.231, -2.726], [8.308, 2.077, -2.726], [4.154, 6.231, -2.726], [4.154, 2.077, -2.726], [0.0, 0.0, -1.363], [8.308, 4.154, -1.363], [4.154, 0.0, -1.363], [4.154, 4.154, -1.363], [6.231, 8.308, 0.0], [6.231, 4.154, 0.0], [2.077, 0.0, 0.0], [2.077, 4.154, 0.0], [6.231, 6.231, 1.597], [6.231, 2.077, 1.597], [2.077, 6.231, 1.597], [2.077, 2.077, 1.597], [0.0, 6.231, 3.195], [8.308, 2.077, 3.195], [4.154, 6.231, 3.195], [4.154, 2.077, 3.195], [0.0, 0.0, 4.557], [8.308, 4.154, 4.557], [4.154, 0.0, 4.557], [4.154, 4.154, 4.557], [6.226, 8.308, 5.927], [6.226, 4.153, 5.917], [2.085, 0.013, 5.93], [2.082, 4.166, 5.921], [6.216, 2.083, 7.526], [6.225, 6.223, 7.524], [2.088, 6.241, 7.528], [2.102, 2.099, 7.533], [8.31, 2.083, 9.09], [8.308, 6.215, 9.103], [4.158, 6.231, 9.146], [4.165, 2.12, 9.164], [8.288, 8.31, 10.439], [0.042, 4.137, 10.476], [4.158, 8.318, 10.494], [4.182, 4.192, 10.581], [2.04, 8.332, 11.814], [6.238, 0.052, 11.842], [2.064, 4.15, 11.914], [6.333, 4.335, 11.909], [6.192, 2.206, 13.404], [1.806, 6.304, 13.468], [1.873, 2.042, 13.545], [6.532, 6.417, 13.655], [4.279, 5.687, 14.991], [8.325, 1.447, 15.426], [3.489, 0.978, 15.44], [4.438, 3.172, 15.43], [0.078, 7.294, 15.466], [1.872, 4.706, 15.63], [5.972, 0.68, 15.609], [4.171, 7.391, 16.993], [2.66, 2.921, 17.064], [1.864, 6.542, 17.014], [1.694, 0.625, 17.138], [0.166, 3.143, 17.203], [6.673, 7.147, 17.099], [6.131, 2.546, 17.067], [5.783, 4.94, 17.168], [3.455, 0.855, 18.784], [7.581, 5.016, 18.704], [4.29, 3.187, 18.863], [0.128, 7.327, 18.83], [4.068, 5.67, 18.771], [8.228, 1.439, 18.824], [5.891, 0.668, 18.693], [1.77, 4.815, 18.72], [6.729, 7.143, 20.519], [2.544, 2.992, 20.508], [6.114, 2.338, 20.498], [1.982, 6.477, 20.477], [5.905, 4.819, 20.517], [1.771, 0.628, 20.514], [4.317, 7.367, 20.497], [0.12, 3.219, 20.44], [3.481, 0.856, 22.22], [7.608, 5.039, 22.22], [4.296, 3.207, 22.183], [0.149, 7.368, 22.214], [4.064, 5.667, 22.226], [8.222, 1.521, 22.195], [5.9, 0.648, 22.268], [1.717, 4.789, 22.227], [6.764, 7.13, 23.957], [2.563, 2.985, 23.866], [6.094, 2.426, 23.914], [1.962, 6.533, 23.895], [5.899, 4.853, 23.912], [1.745, 0.691, 23.898], [4.274, 7.307, 23.982], [0.108, 3.185, 23.97]]}}], "notes_on_the_results": {"notes": ["at electron barriers under 0.17 eV the Fermi level is inside r²SCAN's own conduction band, whose electrons may hold the barrier up", "the search could add or remove atoms at the chemical potentials given, as if from a reservoir, and the interface energy includes what that gained; had the two crystals been their only source, with pure elements left over or the alloy's proportions shifted, the same cells would give 1.27 J/m², or less if those elements reacted in turn", "along (001) this ordered alloy is a stack of pure planes, and the search tried only three of each face's four endings, so which parent compound's layer meets the contact, and a surplus of up to a plane, may come from that limit or from only a slight preference", "the calculated gap is 0.2 to 0.4 eV narrower than the measured one"]}, "run_times": ["structure search with the learned potential PET-MAD, 4 runs (128 to 222 atoms): 780 to 1,198 s each on 16 vCPUs (AMD EPYC).", "r²SCAN relaxation in our DFT code, 3 runs (216 to 222 atoms): 219 to 407 s each on 60 vCPUs (AMD EPYC, Intel Xeon).", "r²SCAN single point in our DFT code (222 atoms): 1,023 s on 60 vCPUs (Intel Xeon).", "r²SCAN single point in our DFT code, 2 runs (216 to 221 atoms): 174 to 192 s each on 60 vCPUs (AMD EPYC).", "r²SCAN relaxation in our DFT code (128 atoms): 185 s on 16 vCPUs (AMD EPYC).", "r²SCAN single point in our DFT code (128 atoms): 199 s on 16 vCPUs (AMD EPYC)."]}